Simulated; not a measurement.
{"formula": "RaSrTa2O7", "space_group": "Immm", "property": "relaxed structure and formation energy", "method": {"name": "r²SCAN", "program": "dft", "known_error": "On oxides and halides in our tests, it missed measured formation enthalpies by 0.07 eV per atom and volumes by 1% on average."}, "notes": ["A learned potential took the relaxation's first steps, and DFT finished it. No distortion of lower symmetry was looked for, except any that an order of spins or orbitals brings, so the crystal may be unstable against one.", "The values with spin–orbit coupling rest on a further run, with no atom moved. All the others leave it out.", "The hull is built from a list of measured and predicted phases of these elements, in the same method. Most of those were relaxed by a learned potential and then loosely by DFT, which in a few left the potential's cell as it was.", "In our tests the cohesive energies of 22 transition metals missed by 0.4 eV per atom on average, and a compound carries its elements' errors in proportion.", "A label such as Sr1 counts that element's sites, in the structure's order.", "The formation energy is relative to bcc Ra, fcc Sr (ferromagnetic in r²SCAN, unlike the real metal; the moments lower that metal by about 8 meV per Sr atom), bcc Ta and O₂ molecules.", "Our list of phases has no other structure of this formula, so none was compared.", "Nearly all the compounds of Ra from which the hull is built are copies of like elements' compounds, so a missing competing phase is likelier than usual.", "Radium has no stable isotope, so this crystal is radioactive.", "The gap in r²SCAN is typically 20 to 30% too narrow, by our tests."], "structure": {"cell": {"a": 3.999, "b": 7.877, "c": 20.701}, "sites": [["Ra", "4i", 0, 0, 0.2364], ["Sr", "2a", 0, 0, 0], ["Sr", "2d", 0.5, 0, 0.5], ["Ta", "8l", 0, 0.2513, 0.3995], ["O", "4h", 0, 0.2159, 0.5], ["O", "4i", 0, 0, 0.3924], ["O", "4j", 0.5, 0, 0.0791], ["O", "8l", 0, 0.2464, 0.0905], ["O", "8l", 0, 0.2913, 0.3108]], "relaxed_in": "r²SCAN", "before_relaxation": {"source": "a guess, made by putting other elements into another crystal's structure, with its cell estimated from like compounds, by learned potentials and a fit to DFT's volumes", "space_group": "Immm", "cell": {"a": 4.014, "b": 7.903, "c": 20.471}, "sites": [["Ra", "4i", 0, 0, 0.2403], ["Sr", "2a", 0, 0, 0], ["Sr", "2d", 0.5, 0, 0.5], ["Ta", "8l", 0, 0.2512, 0.3997], ["O", "4h", 0, 0.2146, 0.5], ["O", "4i", 0, 0, 0.3916], ["O", "4j", 0.5, 0, 0.0789], ["O", "8l", 0, 0.2491, 0.0912], ["O", "8l", 0, 0.2943, 0.31]]}}, "values": {"formation_energy_eV_per_atom": -3.299, "energy_above_hull_meV_per_atom": 0, "cohesive_energy_eV_per_atom": 6.85, "band_gap_eV": 2.74, "gap_is_direct": false, "least_direct_gap_eV": 3.17, "density_g_per_cm3": 8.02, "volume_Å3_per_atom": 14.82, "magnetic_order": "none", "formation_energy_with_spin_orbit_eV_per_atom": -3.296, "band_gap_with_spin_orbit_eV": 2.72, "least_direct_gap_with_spin_orbit_eV": 3.16, "dimensions_of_bonding": 3, "is_polar": false, "nearest_neighbours_Å": {"Ta–O": 1.86, "Sr–O": 2.58, "Ra–O": 2.76}, "neighbours": {"Ra": "7 O (2 at 2.76, 4 at 2.77 and 1 at 3.23 Å) [2 more O at 3.59 Å]", "Sr1 and Sr2": "12 O at 2.58 to 3.00 Å [SrO₁₂ cuboctahedron]", "Ta": "6 O at 1.86 to 2.10 Å [TaO₆ octahedron, uneven bonds, angles 84 to 96°]", "O1": "2 Ta at 2.10 Å (165° apart) and 4 Sr (2 at 2.63 and 2 at 3.00 Å)", "O2": "2 Ta at 1.98 Å (172° apart), 2 Sr at 2.99 Å and 1 Ra at 3.23 Å", "O3 and O4": "2 Ta at 2.01 Å (154 to 168° apart) and 2 Sr at 2.58 to 2.74 Å", "O5": "1 Ta at 1.86 Å and 3 Ra (1 at 2.76 and 2 at 2.77 Å)"}, "shortest_distances_of_other_pairs_Å": {"Sr–Ta": 3.49, "Ra–Ta": 3.91, "Ta–Ta": 3.92, "Sr–Sr": 3.94, "Ra–Ra": 4.0}, "lowest_mixture_of_other_formulas": [{"formula": "Sr2Ta2O7", "space_group": "Cmcm", "share_of_atoms": 0.5, "formation_energy_eV_per_atom": -3.331, "structure_is_from": "the Materials Project"}, {"formula": "Ra5Ta4O15", "space_group": "P-3m1", "share_of_atoms": 0.364, "formation_energy_eV_per_atom": -3.222, "structure_is_by_analogy": true}, {"formula": "RaTa2O6", "space_group": "Pbam", "share_of_atoms": 0.136, "formation_energy_eV_per_atom": -3.244, "structure_is_by_analogy": true}], "energy_above_that_mixture_meV_per_atom": -20}, "notes_on_the_results": {"notes": ["Through its 7 O, Ra shares edges with 6 Ra and 2 Ta, and corners with 2 Sr and 4 Ta. Through its 12 O, Sr1 shares faces with 4 Sr and 8 Ta, and corners with 4 Sr. Through its 12 O, Sr2 shares faces with 4 Sr and 8 Ta, and corners with 4 Ra and 4 Sr. Through its 6 O, Ta shares faces with 4 Sr, an edge with 1 Ra, and corners with 2 Ra and 5 Ta (Ta–O–Ta 154 to 172°).", "The relaxed crystal is itself among the listed phases, one built by analogy with a form of BaSrTa₂O₇.", "No moments survive from a start with parallel spins.", "The band gap is indirect, from the zone-boundary point k = (0.5, 0, 0.5) to Γ. The least direct gap lies at the zone-boundary point k = (0, 0, 1). Here k is in the reciprocal axes of the conventional cell."]}, "run_times": {"relaxation_and_ground_state": ["The learned potential PET-MAD, first guess at the structure, which DFT may not use (22 atoms): 14 s on 4 vCPUs (AMD EPYC).", "r²SCAN single point, 3 runs (22 atoms): from 19 s (24 k-points) to 78 s (36 k-points, spin-polarised) on 4 vCPUs (Intel Xeon), summing to 2.3 min.", "r²SCAN relaxation (22 atoms, 36 k-points, 6 steps): 18 s on 16 vCPUs (AMD EPYC).", "r²SCAN single point with band energies (22 atoms, 36 k-points, bands at 61 k-points): 15 s on 16 vCPUs (Intel Xeon).", "r²SCAN single point with band energies (22 atoms, 36 k-points, bands at 14 k-points): 28 s on 4 vCPUs (Intel Xeon).", "r²SCAN+SOC single point with band energies (22 atoms, 24 k-points, bands at 11 k-points): 1.9 min on 16 vCPUs (Intel Xeon).", "Together these used 52 vCPU-minutes."]}}